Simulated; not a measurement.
{"title": "GeH₂* → GeH* + H*, bridging the two atoms of one dimer (Ge and Ge) on Ge(001)-2×1", "sort": "decomposition of an adsorbed fragment", "process": "epitaxy on Ge from the vapour, or its doping, pretreatment or contamination", "equation": "GeH₂* → GeH* + H*", "surface": "Ge(001)-2×1: rows of dimers, eight to a cell. It is clean but for the reacting site. The site is the two atoms of one dimer (Ge and Ge), which the group bridges. In the equation, * marks a group on the surface.", "series": [{"series": "decomposition of an adsorbed fragment, as the reaction changes (crystal: Ge; face: (001)-2×1; cover of the other sites: none; bridging the two atoms of one dimer (Ge and Ge))", "what_changes": "the reaction", "here": "GeH₂* → GeH* + H*"}, {"series": "decomposition of an adsorbed fragment, as the crystal changes (reaction: GeH₂* → GeH* + H*; face: (001)-2×1; cover of the other sites: none; site: the two atoms of one dimer, bridged)", "what_changes": "the crystal", "here": "Ge, bridging the two atoms of one dimer (Ge and Ge)"}, {"series": "decomposition of an adsorbed fragment, as the site changes (reaction: GeH₂* → GeH* + H*; crystal: Ge; face: (001)-2×1; cover of the other sites: none)", "what_changes": "the site", "here": "bridging the two atoms of one dimer (Ge and Ge)"}], "method": {"slab": "The slab has 7 atomic layers, and was built at the bulk's r²SCAN+rVV10 lattice constants. Its lowest two layers are held, as is the underside's ending of H. The top's reconstruction and cover were chosen, and weren't tested against others. For this record DFT relaxed all but the 64 held atoms of the slab's 147 (Ge₁₁₃H₃₄), in a periodic cell of 16.00 by 16.00 Å at 90° (2.56 nm²) that is 25 Å high.", "dft": "Plane-wave PAW DFT in our DFT code, with a cutoff of 510 eV (around which the plane waves fade out), the single k-point (0.25, 0.25), Gaussian smearing of 0.02 eV and a dipole correction. Structures were converged on r²SCAN+rVV10's own forces, to 0.03 eV/Å unless a doubt says otherwise, by our optimiser, in which a learned potential only chooses the next point. Each energy is then a single point with a search for lower electronic states, magnetic ones included. The values in HSE06-D3(BJ), rev-vdW-DF2 and RPBE are such single points on r²SCAN+rVV10's structures, and not those methods' own minima or saddles. RPBE has no dispersion term, so can put a state that dispersion binds, as it does a large adsorbed molecule, far too high.", "search": "Paths were searched with the potential PET-MAD (PET-MAD-S 1.6, learned from r²SCAN without spin), with D3(BJ) added. From 4 choices of reacting atoms it relaxed 97 poses with the bonds half made, tried to climb from 3 of them to saddles, and drove the bonds from 10 other starts, and found 13 paths, repeats included. 2 of the lowest paths were then tried in DFT. The record gives one that runs downhill from the gas if there is one, and otherwise the lowest, preferring those without side reactions. Each saddle has a negative curvature in DFT, and was followed down on both sides. A lower path, or another reaction altogether, may exist.", "zero_point_terms": "They are harmonic, from the vibrations of 9 atoms at and around the reacting bonds, with all the others held. Each is for r²SCAN+rVV10's own states, and needn't suit a method whose value is between others.", "warnings": "The optimiser's points go through the program's interface for dynamics, which can warn of a trajectory's energy whenever the search jumps to an unrelated structure. A real change of electronic state at a given structure shows against its single point, and is then listed as a doubt."}, "known_errors": ["This sort of step missed our check against measurements. Against a barrier that we estimated from the measured lifetime of SiH₃ on Si(001) and an assumed prefactor, with zero-point terms added and the lowest of our mechanisms, r²SCAN+rVV10 was 0.34 eV too low (36% of its size). On the same structures the error was 0.34 eV (37%) in HSE06-D3(BJ), 0.53 eV (56%) in rev-vdW-DF2, 0.40 eV (43%) in RPBE.", "In 94 random steps of this kind, a second search with two to four times the tries found a path more than 0.1 eV lower, or one with no barrier, in 6, where barriers averaged 1.0 eV. Six slower ones hadn't ended, and neither search can find a mechanism that wasn't among its routes.", "On our structures, mostly of non-metals, VASP's single points repeated 133 of r²SCAN+rVV10's barriers to 0.008 eV on average (1% of their mean size), and 159 reaction energies to 0.012 eV (1%). A finer k-mesh moved such values by under 0.01 eV on average (under 1%), and by 0.17 eV at most.", "Energies are electronic ones, extrapolated to no smearing, with no zero-point, thermal or entropy terms and no spin–orbit coupling. They hold for this slab and coverage, and the slab's size wasn't varied for this case."], "reacting_bonds": {"site_and_mechanism": "the group's H moves to a surface Ge atom that is two bonds from its site", "bonds_to_form": ["H147–Ge7"], "bonds_to_break": ["Ge145–H147"]}, "outcome": "One saddle was found on the path.", "values": [{"quantity": "barrier", "definition": "The energy of the saddle less that of the surface before the step.", "eV": {"r²SCAN+rVV10": 0.98, "HSE06-D3(BJ)": 1.14, "rev-vdW-DF2": 0.77, "RPBE": 0.88}, "agreement": "The slab's 3 methods with dispersion span 0.37 eV, or 38% of r²SCAN+rVV10's value.", "zero_point_term_to_add_eV": {"r²SCAN+rVV10": -0.11}}, {"quantity": "reverse barrier", "definition": "The energy of the saddle less that of the path's end.", "eV": {"r²SCAN+rVV10": 1.1, "HSE06-D3(BJ)": 1.21, "rev-vdW-DF2": 1.0, "RPBE": 1.0}, "agreement": "The slab's 3 methods with dispersion span 0.21 eV, or 19% of r²SCAN+rVV10's value.", "zero_point_term_to_add_eV": {"r²SCAN+rVV10": -0.1}}, {"quantity": "reaction energy", "definition": "The energy of the path's end less that of the surface before the step. It's negative where the step releases energy. The product is the minimum in which this path ends, and may not be the lowest.", "eV": {"r²SCAN+rVV10": -0.12, "HSE06-D3(BJ)": -0.07, "rev-vdW-DF2": -0.23, "RPBE": -0.13}, "agreement": "The slab's 3 methods with dispersion agree on the sign, and span 0.16 eV, or 133% of r²SCAN+rVV10's value. RPBE, without dispersion, has the same sign as r²SCAN+rVV10.", "zero_point_term_to_add_eV": {"r²SCAN+rVV10": -0.01}}], "rate_constants": {"about": "log₁₀ of rates in s⁻¹ over one saddle at one site, by harmonic transition-state theory. Each takes its method's energies, and r²SCAN+rVV10's quantum vibrations of the atoms that the zero-point terms cover, with those under 50 cm⁻¹ raised to that. The spread is that of the methods with dispersion. It isn't the whole error, since tunnelling, other paths, anharmonic motion and the other atoms' entropy are left out. None is given where a barrier is too low for the theory, or from a molecule that the method binds by under 3kT. They haven't been checked against measurements, and aren't rates of growth or etching.", "tables": [{"of": "From the surface before the step over the saddle.", "rates": [{"celsius": 300, "log10_per_second": {"r²SCAN+rVV10": 5.2, "HSE06-D3(BJ)": 3.8, "rev-vdW-DF2": 7.0, "RPBE": 6.1}, "spread_in_decades": 3.2}, {"celsius": 400, "log10_per_second": {"r²SCAN+rVV10": 6.4, "HSE06-D3(BJ)": 5.2, "rev-vdW-DF2": 8.0, "RPBE": 7.2}, "spread_in_decades": 2.8}, {"celsius": 500, "log10_per_second": {"r²SCAN+rVV10": 7.2, "HSE06-D3(BJ)": 6.2, "rev-vdW-DF2": 8.6, "RPBE": 7.9}, "spread_in_decades": 2.4}]}, {"of": "Backwards from the path's end over the saddle.", "rates": [{"celsius": 300, "log10_per_second": {"r²SCAN+rVV10": 4.3, "HSE06-D3(BJ)": 3.4, "rev-vdW-DF2": 5.2, "RPBE": 5.1}, "spread_in_decades": 1.8}, {"celsius": 400, "log10_per_second": {"r²SCAN+rVV10": 5.7, "HSE06-D3(BJ)": 4.9, "rev-vdW-DF2": 6.4, "RPBE": 6.4}, "spread_in_decades": 1.5}, {"celsius": 500, "log10_per_second": {"r²SCAN+rVV10": 6.7, "HSE06-D3(BJ)": 6.0, "rev-vdW-DF2": 7.3, "RPBE": 7.3}, "spread_in_decades": 1.3}]}]}, "notes": ["A separate search over sites and conformers found no product of this equation alone that lies more than 0.05 eV below this path's."], "states": {"about": "All of these are r²SCAN+rVV10's, unless a key names another method. An atom's number is its place in the cell, and a bonded neighbour is any atom within about 1.3 times the sum of the covalent radii, which at a saddle can be a mere contact. Energies count from the surface before the step, with any arriving gas far away. An imaginary wavenumber is from DFT's curvature along a direction that the optimiser's model gave, so its size is a lower limit. Stiff vibrations are the harmonic ones above 1300 cm⁻¹, of the atoms around the reacting bonds alone. Bader's charges are left out where their basins were doubtful, and on a slab with covalent bonds between like atoms, where their signs can mislead. Löwdin's are on another scale, and are too positive by the electrons that their orbitals miss, as their mean shows. A slab's gap and edges are those of the whole thin slab at its k-points, surface states and underside included, so they aren't the material's own. Those points omit Γ, so they can overstate even the slab's gap, and serve only to compare states. The dipole is the whole cell's, and is positive where its positive end is on top.", "in_order": [{"state": "the surface before the step", "is": "a minimum", "energy_eV": 0.0, "lengths_Å": {"H147–Ge7": 4.36, "Ge145–H147": 1.53}, "stiff_vibrations_per_cm": [2085, 2121], "bonded_neighbours_Å": {"Ge7": "Ge19 2.43, Ge23 2.44, Ge8 2.52", "Ge145": "H146 1.53, H147 1.53, Ge11 2.43, Ge12 2.44", "H147": "Ge145 1.53"}, "loewdin_charges_e": {"Ge7": 0.21, "Ge145": 0.24, "H147": -0.01, "mean of all atoms": 0.03}, "gap_eV": {"r²SCAN+rVV10": 0.7, "HSE06-D3(BJ)": 1.05}, "band_edges_from_the_vacuum_eV": {"r²SCAN+rVV10": {"highest_filled": -5.03, "lowest_empty": -4.33}, "HSE06-D3(BJ)": {"highest_filled": -5.13, "lowest_empty": -4.08}}, "dipole_e_Å": -0.01}, {"state": "the path's start", "is": "a minimum", "energy_eV": 0.0, "lengths_Å": {"H147–Ge7": 4.33, "Ge145–H147": 1.53}}, {"state": "the saddle", "is": "a saddle", "energy_eV": 0.98, "lengths_Å": {"H147–Ge7": 1.76, "Ge145–H147": 2.01}, "angles_deg": {"Ge145–H147–Ge7": 132}, "imaginary_wavenumber_per_cm": 755, "stiff_vibrations_per_cm": [1914], "bonded_neighbours_Å": {"Ge7": "H147 1.76, Ge23 2.46, Ge19 2.52, Ge8 2.58", "Ge145": "H146 1.57, Ge11 2.43, Ge12 2.56", "H147": "Ge7 1.76"}, "loewdin_charges_e": {"Ge7": 0.1, "Ge145": 0.18, "H147": -0.03, "mean of all atoms": 0.03}, "gap_eV": {"r²SCAN+rVV10": 0.56, "HSE06-D3(BJ)": 0.82}, "dipole_e_Å": -0.11}, {"state": "the path's end", "is": "a minimum", "energy_eV": -0.12, "lengths_Å": {"H147–Ge7": 1.54, "Ge145–H147": 4.57}, "stiff_vibrations_per_cm": [1874, 2029], "bonded_neighbours_Å": {"Ge7": "H147 1.54, Ge23 2.45, Ge19 2.46, Ge8 2.58", "Ge145": "H146 1.58, Ge11 2.41, Ge12 2.45", "H147": "Ge7 1.54"}, "loewdin_charges_e": {"Ge7": 0.07, "Ge145": 0.03, "H147": -0.02, "mean of all atoms": 0.03}, "gap_eV": {"r²SCAN+rVV10": 0.6, "HSE06-D3(BJ)": 0.86}, "dipole_e_Å": -0.2}]}, "structures": {"about": "Positions in Å of the reacting groups and the atoms that hold them, with the vacuum along +z. The slab is periodic in its plane, so two bonded atoms may be printed a cell apart. The minima and saddles are r²SCAN+rVV10's.", "the path's start": "Ge7 9.05 3.93 14.96; Ge8 11.44 3.99 15.76; Ge11 8.80 8.00 15.26; Ge12 11.36 8.00 15.20; Ge19 8.10 1.86 14.13; Ge23 8.09 5.99 14.08; Ge145 10.12 7.99 17.30; H146 10.07 9.24 18.18; H147 10.06 6.71 18.13", "the saddle": "Ge7 8.96 4.19 15.31; Ge8 11.51 4.07 15.69; Ge11 8.59 7.96 15.18; Ge12 11.24 7.88 15.13; Ge19 8.11 2.05 14.27; Ge23 8.09 5.99 13.88; Ge145 9.79 7.02 17.07; H146 9.63 7.89 18.36; H147 8.91 5.26 16.70", "the path's end": "Ge7 8.82 3.97 15.36; Ge8 11.37 4.04 15.77; Ge11 8.57 7.96 15.26; Ge12 11.51 7.99 15.13; Ge19 8.12 1.95 14.15; Ge23 8.07 5.91 14.06; Ge145 10.09 8.14 17.12; H146 10.04 9.72 17.10; H147 8.10 4.04 16.72"}, "run_times": ["relaxations with the learned potential PET-MAD and D3(BJ) (147 atoms): 41 s on 8 vCPUs (AMD EPYC).", "r²SCAN+rVV10 relaxation in our DFT code, with the learned potential PET-MAD choosing the steps, 9 runs (147 to 149 atoms): 124 to 1,394 s each on 16 vCPUs (AMD EPYC, Intel Xeon).", "r²SCAN+rVV10 single point in our DFT code, with a search for lower electronic states, 10 runs (147 atoms): 248 to 1,344 s each on 16 vCPUs (AMD EPYC, Intel Xeon).", "search for the step's paths with the learned potential PET-MAD and D3(BJ) (147 atoms): 506 s on 16 vCPUs (Intel Xeon).", "r²SCAN+rVV10 search for saddles and their ends in our DFT code, with the learned potential PET-MAD choosing the steps (147 atoms): 2,646 s on 16 vCPUs (AMD EPYC).", "rev-vdW-DF2 single point in our DFT code, with a search for lower electronic states (147 atoms): 163 s on 16 vCPUs (AMD EPYC).", "RPBE single point in our DFT code, with a search for lower electronic states (147 atoms): 379 s on 16 vCPUs (Intel Xeon).", "HSE06-D3(BJ) single point in our DFT code, with a search for lower electronic states (147 atoms): 38 s on one H100.", "rev-vdW-DF2 single points on 2 structures in our DFT code, with a search for lower electronic states (147 atoms): 353 s on 16 vCPUs (AMD EPYC).", "RPBE single points on 2 structures in our DFT code, with a search for lower electronic states (147 atoms): 526 s on 16 vCPUs (Intel Xeon).", "HSE06-D3(BJ) single points on 2 structures in our DFT code, with a search for lower electronic states (147 atoms): 72 s on one H100.", "r²SCAN+rVV10 force constants by finite differences in our DFT code, 3 runs (147 atoms): 1,785 to 4,317 s each on 16 vCPUs (AMD EPYC, Intel Xeon).", "search for the lowest product with the learned potential PET-MAD and D3(BJ) (147 atoms): 369 s on 16 vCPUs (AMD EPYC)."]}